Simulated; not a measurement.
{"formula": "Rb3Y2InS6", "space_group": "C2/m", "property": "relaxed structure and formation energy", "method": {"name": "r²SCAN+rVV10", "program": "dft"}, "notes": ["A learned potential took the relaxation's first steps, and DFT finished it. No distortion of lower symmetry was looked for, except any that an order of spins or orbitals brings, so the crystal may be unstable against one.", "The hull is built from a list of measured and predicted phases of these elements, in the same method. Most of those were relaxed by a learned potential and then loosely by DFT, which in a few left the potential's cell as it was.", "In our tests the cohesive energies of 22 transition metals missed by 0.4 eV per atom on average, and a compound carries its elements' errors in proportion.", "A label such as Rb1 counts that element's sites, in the structure's order.", "The formation energy is relative to bcc Rb, hcp Y (ferromagnetic in r²SCAN+rVV10, unlike the real metal; the moments lower that metal by about 40 meV per Y atom), fcc In and orthorhombic S₈.", "Our list of phases has no other structure of this formula, so none was compared.", "The gap in r²SCAN+rVV10 is typically 20 to 30% too narrow, by our tests."], "values": {"formation_energy_eV_per_atom": -1.805, "energy_above_hull_meV_per_atom": 42, "cohesive_energy_eV_per_atom": 4.5, "band_gap_eV": 2.41, "gap_is_direct": false, "least_direct_gap_eV": 2.6, "density_g_per_cm3": 3.89, "volume_Å3_per_atom": 26.39, "magnetic_order": "none", "dimensions_of_bonding": 3, "is_polar": false, "nearest_neighbours_Å": {"In–S": 2.69, "Y–S": 2.76, "Rb–S": 3.27}, "neighbours": {"Rb1": "6 S (4 at 3.27 and 2 at 3.33 Å)", "Rb2": "6 S (2 at 3.27, 2 at 3.28 and 2 at 3.32 Å)", "Y": "6 S at 2.76 Å [YS₆ octahedron, angles 84 to 94°]", "In": "6 S at 2.69 Å [InS₆ octahedron, angles 87 to 93°]", "S1": "1 In at 2.69 Å, 2 Y at 2.76 Å and 3 Rb (2 at 3.28 and 1 at 3.33 Å)", "S2": "1 In at 2.69 Å, 2 Y at 2.76 Å and 3 Rb (2 at 3.27 and 1 at 3.32 Å)"}, "shortest_distances_of_other_pairs_Å": {"Rb–Rb": 3.98, "Y–Y": 4.0, "Y–In": 4.0}, "lowest_mixture_of_other_formulas": [{"formula": "RbYS2", "space_group": "R-3m", "share_of_atoms": 0.667, "formation_energy_eV_per_atom": -2.182, "structure_is_from": "the Materials Project"}, {"formula": "RbInS2", "space_group": "C2/c", "share_of_atoms": 0.333, "formation_energy_eV_per_atom": -1.177, "structure_is_from": "the Materials Project"}], "energy_above_that_mixture_meV_per_atom": 42}, "structure": {"cell": {"a": 6.93, "b": 12.002, "c": 7.958, "beta": 106.9}, "sites": [["Rb", "2a", 0, 0, 0], ["Rb", "4g", 0, 0.3318, 0], ["Y", "4h", 0, 0.1665, 0.5], ["In", "2d", 0, 0.5, 0.5], ["S", "4i", 0.2388, 0, 0.6931], ["S", "8j", 0.2268, 0.3373, 0.6922]], "relaxed_in": "r²SCAN+rVV10", "before_relaxation": {"source": "a calculated one from the Alexandria database", "space_group": "C2/m", "cell": {"a": 7.011, "b": 12.143, "c": 8.043, "beta": 106.9}, "sites": [["Rb", "2a", 0, 0, 0], ["Rb", "4g", 0, 0.3326, 0], ["Y", "4h", 0, 0.1666, 0.5], ["In", "2d", 0, 0.5, 0.5], ["S", "4i", 0.2366, 0, 0.6915], ["S", "8j", 0.2272, 0.3365, 0.6911]]}}, "notes_on_the_results": {"notes": ["Through its 6 S, Y shares edges with 3 Y and 3 In. Through its 6 S, In shares edges with 6 Y. That count leaves out Rb.", "No moments survive from a start with parallel spins.", "The band gap is indirect, from Γ to a point near k = (0.33, 1, −0.4). The least direct gap lies at Γ. Here k is in the reciprocal axes of the conventional cell."], "on_the_method": {"known_error": "On compounds with a large volume per atom in our tests, it missed measured formation enthalpies by 0.06 eV per atom and volumes by 1.7% on average. Its competing phases and elements may have used any of our builds. Put on one zero, their energies agreed within 0.13 meV per atom in nine of ten, but about one magnetic run in fifty ended in another state."}}, "run_times": {"relaxation_and_ground_state": ["The learned potential PET-MAD, first guess at the structure, which DFT may not use (12 atoms): 9 s on 4 vCPUs (AMD EPYC).", "r²SCAN+rVV10 single point (12 atoms, 30 k-points, spin-polarised): 17 s on 4 vCPUs (Intel Xeon).", "r²SCAN+rVV10 single point (12 atoms, 135 k-points): 7 s on 16 vCPUs (Intel Xeon).", "r²SCAN+rVV10 relaxation (12 atoms, 30 k-points, 5 steps): 4 s on 16 vCPUs (AMD EPYC).", "r²SCAN+rVV10 single point with band energies (12 atoms, 30 k-points, bands at 77 k-points): 8 s on 16 vCPUs (Intel Xeon).", "r²SCAN+rVV10 single point with band energies (12 atoms, 30 k-points, bands at 15 k-points): 10 s on 4 vCPUs (Intel Xeon).", "Together these used 7.5 vCPU-minutes."]}}